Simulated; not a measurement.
{"formula": "Zr5SnP2", "space_group": "I4/mcm", "property": "optical response and colour of a metal", "method": {"name": "r²SCAN", "program": "dft", "known_error": "In our tests on 21 metals, its reflectance near 633 nm missed the measured one by 4 percentage points in the median, but by 19 to 28 in copper, TiN and AuAl₂, and in an earlier test by 38 in VN."}, "notes": ["The spectrum is that of independent particles, without local fields or spin–orbit coupling. The free electrons' damping isn't calculated, but taken as 0.1 eV. The transitions between bands are smeared by 0.1 eV, and their lifetimes, which would smooth peaks and dips, are left out.", "A reflectance is a flat surface's at normal incidence, and the colour is that of its mirror reflection in daylight. They and ε are means over polarisations. The film is free-standing and has that mean ε, and the sunlight is AM1.5G. The sphere is far smaller than the wavelength, and a value for a range is a mean over photon energy.", "The lowest plasmon is taken as the first energy at which ε₁ rises through zero with an ε₂ under 2, or under 5 if that zero is sharp. The strongest peak of energy loss can lie far higher. Over 8 eV ε₁ often grazes zero, so the plasmon can be many eV wide, and another zero could have counted. Its energy hasn't been tested against measurement."], "values": {"unscreened_plasma_energy_of_free_electrons_eV": 2.37, "polarisation_of_plasmon_and_onset": "none, as they are those of the mean ε", "lowest_plasmon_eV": 17.66, "interband_onset_eV": null, "reflectance_percent": {"450 nm": 44, "550 nm": 46, "633 nm": 50, "650 nm": 51}, "permittivity_at_633_nm": {"ε1": 0.01, "ε2": 16}, "interband_ε2": {"0.5 eV": 56, "0.75 eV": 47, "1 eV": 37, "1.25 eV": 28, "1.5 eV": 23, "2 eV": 16, "3 eV": 11, "5 eV": 11}, "colour_CIELAB": {"L*": 74, "a*": 1, "b*": 3, "C*": 3}, "sunlight_absorbed_by_an_opaque_piece_percent": 46, "daylight_through_a_10_nm_film_percent": 30, "width_of_hyperbolic_range_eV": 0.0, "absorption_of_a_small_sphere_in_water_um2_per_um3": {"400 to 700 nm": 17, "700 to 1350 nm": 5.6}, "mean_interband_ε2_from_800_to_2500_nm": 37}, "structure": {"cell": {"a": 7.062, "c": 12.641}, "sites": [["Zr", "4c", 0, 0, 0], ["Zr", "16l", 0.1575, 0.6575, 0.1384], ["Sn", "4a", 0, 0, 0.25], ["P", "8h", 0.3568, 0.8568, 0]], "relaxed_in": "r²SCAN", "starting_structure": "a guess, made by putting other elements into another crystal's structure, and relaxing or resizing it with learned potentials"}, "ground_state": {"method": "r²SCAN", "program": "dft", "energy_above_hull_meV_per_atom": 0, "magnetic_order": "none"}, "notes_on_the_results": {"notes": ["The free electrons' plasma energy is 2.37 eV (2.3 across c and 2.4 along c). The mean ε₁ first rises through zero at 0.61 eV, but with an ε₂ of 54 that is too damped to count as a plasmon. The lowest zero that is sharp, or has little loss, is the plasmon at 17.66 eV.", "Up to 8 eV, the mean ε₂ of the transitions between bands has a local peak of 12 at 4.3 eV. It is already over 1 at 0.3 eV, the lowest energy that is looked at, so no onset is given. A clear window, in which it stays under 1 just above the plasmon, is looked for only where the plasmon lies under 5 eV.", "At 633 nm, by axis, ε is −1.2 + 17i across c and 2.5 + 14i along c. Depending on the polarisation, it reflects 53% across c and 45% along c, a contrast of 7 points by the unrounded values.", "The absorption of a small sphere of it in water has no strong, clear peak between 0.5 and 5 eV, but rises to 41 μm² per μm³ by 5 eV. The sphere's plasmon needs ε₁ near −3.5 and a small ε₂.", "From 1.15 eV to 2.19 eV, ε₁ is negative for one polarisation and positive for another, and that is the widest of several such stretches. But to count as hyperbolic it has to be larger in size than ε₂ in both, and no such range is 0.05 eV wide. Within that stretch it comes nearest at 1.36 eV, where ε is −3.8 + 28i across c and 2.6 + 19i along c."]}, "run_times": {"this_property": ["r²SCAN single point with independent-particle optics (16 atoms, 200 k-points, 100-point k-mesh for the optics, 226 bands, k·p interpolation between the k-points): 98 s on 4 vCPUs (AMD EPYC)."]}}